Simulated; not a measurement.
{"formula": "Ag2V4O11", "space_group": "C2/m", "property": "point defect", "of": {"defect": "W on V's site", "site": ["V", "4i", 0.1461, 0, 0.15]}, "method": {"name": "HSE06 supercell at one k-point, with the atoms held where r²SCAN left them after a search in PBEsol, and corrected for its size", "program": "VASP 6.6.1, with our DFT code for the band gap and the permittivities, and pydefect 0.10.1 for the correction"}, "notes": ["Only the nearest neighbours are listed, so longer bonds may be left out.", "A shallow level's depth isn't the hybrid's own, since the model takes its mass and permittivity from the study in r²SCAN.", "The remaining notes are on the crystal's structure and ground state.", "r²SCAN puts Cu's and Ag's filled d levels too high, so such a compound's gap is typically 0.8 to 1.5 eV too narrow, and can close."], "caution": "Some of these results are doubtful; see the notes after them.", "values": {"host_band_gap_eV": 1.9, "stable_charges": [1, 0], "transition_levels": [{"charges": "+1/0", "above_valence_band_eV": 1.87, "below_conduction_band_eV": 0.03, "kind": "shallow donor"}]}, "structure": {"cell": {"a": 15.271, "b": 3.542, "c": 9.449, "beta": 127.24}, "sites": [["Ag", "4i", 0.1172, 0, 0.7261], ["V", "4i", 0.1461, 0, 0.15], ["V", "4i", 0.3663, 0, 0.5776], ["O", "2a", 0, 0, 0], ["O", "4i", 0.1652, 0, 0.4092], ["O", "4i", 0.1782, 0, 0.0172], ["O", "4i", 0.3187, 0, 0.3584], ["O", "4i", 0.3465, 0, 0.7819], ["O", "4i", 0.5005, 0, 0.3119]], "relaxed_in": "r²SCAN", "starting_structure": "a measured one from the Crystallography Open Database"}, "ground_state": {"method": "r²SCAN", "program": "our DFT code", "energy_above_hull_meV_per_atom": 4, "magnetic_order": "none"}, "notes_on_the_results": {"notes": ["Charges from +2 to −1 were calculated, in a supercell of 102 atoms whose images lie 10.1 Å apart. There, at one mean-value k-point, away from Γ, VASP relaxed 14 defect structures with PBEsol, and then, with r²SCAN, the best at each charge that the defect held. A relaxation stops, often at its first step in the second functional, once it is predicted to gain under 4 meV more in the first or 8 meV in the second, and that gain is counted. One that runs out of steps may have up to 50 meV left. The size correction (after Kumagai and Oba) uses a static permittivity of 10 to 51 by axis. Of two sites it is on the one that is lowest at a charge of +1, by 0.31 eV in PBEsol. Its other charges were started only there, and on another site its levels may differ.", "VASP then ran HSE06 on two of the defect's structures and on the perfect cell, with the atoms held. Those are the states that were stable in r²SCAN or might become so, with any other spin that lay lowest in PBEsol but that neither of the two could hold, and the hybrid hasn't tested any other charge. The valence-band top is the perfect cell's highest level, moved by r²SCAN's step from its k-point to the true top, and the gap of 1.9 eV is HSE06's by our DFT code.", "As the Fermi level rises through the gap, the defect's charge goes from +1 to 0. (+1/0) is shallow: no deeper state of its electron was found, and a hydrogen-like model with a calculated band mass of 1.5 free-electron masses binds it by roughly 0.027 eV. No negative state was found to be stable in the gap.", "Counting from the valence-band top, the study from r²SCAN's energies, in the same gap, has (+1/0) shallow, about 0.027 eV from the conduction-band bottom by a hydrogen-like model.", "At a charge of +1, it has 4 O at 1.73 to 1.90 Å, where V had 4 O at 1.60 to 1.86 Å.", "In HSE06 some of the charge is in a band at a charge of 0, so that state is left out.", "Where W has a partly filled d or f shell, its levels are less sure, since its structures and spins come from semilocal functionals, and a hybrid too can misplace such a shell. At a charge of −1 the extra electrons spread widely from each of the search's usual starting structures that settled in PBEsol, whose conduction band lies too low. So four distorted starting structures were relaxed again at a k-point where that band lies 0.12 eV higher. None gave a settled structure with those electrons localised in the gap. A DX centre isn't ruled out.", "These further numbers aren't settled. A state at a charge of 0 isn't counted, since some of the charge is in a band. If it is counted, then by HSE06's own states, at +1 and 0, (+1/0) lies 0.32 eV below the conduction-band bottom. The energy of so spread an electron depends on the cell. At its one k-point, the perfect crystal's lowest empty level lies 0.00 eV above the conduction-band bottom, and the electron gains up to 0.11 eV by exchange with itself."], "on_the_method": {"known_error": "Twenty donors' levels were 0.13 eV from measured ones on average, but the eight deeper than 0.1 eV were 0.3 off and the worst 1.2."}}, "run_times": {"this_property": ["Our DFT code, r²SCAN single point (17 atoms, 48 k-points): 9 s on 4 vCPUs (AMD EPYC).", "Our DFT code, HSE06 single point with band energies (17 atoms, 81 k-points, bands at 8 k-points): 3.9 min on 16 vCPUs (AMD EPYC).", "Our DFT code, r²SCAN single point with band energies (17 atoms, 108 k-points, bands at 4 k-points): 21 s on 4 vCPUs (AMD EPYC).", "Our DFT code, r²SCAN DFPT Γ-point phonons, permittivity and Born charges with their ground state (17 atoms, 120 k-points, further k-points of its own for the field's response): 73 s on 16 vCPUs (AMD EPYC).", "pydefect, finite-size charge corrections, 14 runs: 2 to 4 s each on 4 vCPUs, summing to 42 s.", "Its runs, timed or not, include those on the perfect crystal, and the semilocal search for the defect's structures."]}}